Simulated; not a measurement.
{"step": "SiHF3* → SiHF2* + F*", "face": "ZrSi₂(021)", "about": "Part of a network of reactions for the thermal atomic layer deposition of ZrSi2 on itself. The slab was cut from the crystal at rev-vdW-DF2's lattice (a = 3.698, b = 14.789, c = 3.674 Å), and is 8.9 Å thick, with its lowest 56% of atoms held and Si outermost. In rev-vdW-DF2 it had the lowest surface energy, by only 2.8%, of 36 endings of 9 low-index faces that aren't polar, each in its smallest cell, at chemical potentials midway between those of the film's equilibria with its two neighbouring solids. In rev-vdW-DF2's tests of this slab with Cl, CO and an adatom, a finer k-mesh than the energies' moved an energy of adsorption by up to 0.02 eV (1.3%), a wider cell (where the site was the same) by 0.03 eV (2.3%), and more held layers by 0.10 eV (7.1%), where the percentages are of those energies' mean size. By rev-vdW-DF2's static energies this ending would take up more Si even at the film's Si-poor limit, so a lone fragment here binds to a face that would probably be partly covered.", "method": "Plane-wave PAW DFT in our DFT code. rev-vdW-DF2 made the structures and vibrations, from starts that learned potentials proposed, and r²SCAN+rVV10, optB88-vdW and RPBE are single points on those structures. optB88-vdW is close kin to rev-vdW-DF2, so their agreement shows little, and RPBE has no dispersion, so it binds large fragments too weakly. A star marks what is adsorbed. Each fragment is alone in its cell on a clean face, where a film that grows is crowded and rough. Energies are electronic, with no zero-point energy unless they say so. The slab is Zr18Si36, with its lowest 30 atoms held, in a cell of 0.92 nm² by 25 Å, with a dipole correction. Its k-mesh is 2×2 shifted for structures and 3×3 for energies, which are extrapolated from a Gaussian smearing of 0.2 eV. Each energy had a search for lower electronic states. rev-vdW-DF2's also tested for a magnet, and the other methods have spin only where it found one. Wavenumbers are with the slab held still, so by the reduced mass the stretch of a bond to one of its atoms is too low, by up to about half where that atom is much the lighter. Reactants and products are each at their lowest found, and apart, from runs that aren't among those timed here. For a metal complex that any cycle doses, a whole silane, H2, O2, O3 and N2O, that is only among the forms in which it lands from the gas. Free molecules and solids were relaxed in rev-vdW-DF2 too, in cells and meshes of their own, and each method has one cutoff for them and the slab. Atoms count as bonded within 1.22 times the sum of their covalent radii plus 0.1 Å, and hollows of different stacking aren't told apart.", "search": "The learned potential PET-MAD began 18 scans and 40 guesses with the bonds half made, and refined the lowest, which it also tried at 24 other places. Another learned potential climbed from 32 copies of the lowest tops. DFT tried 4 of the lowest paths, and a lower one may exist. Moves between sites and conformers are taken to be faster than the step. One calculator jumped between all these structures, which is the likely cause of any warning on its trajectory's energy.", "known_errors": ["Against 15 barriers of small molecules on Ru, Rh, Ir and NiAl, derived from measurements (three are those of functionals that match molecular beams, one of them RPBE), the mean absolute error was 0.41 eV (46% of the mean size) in rev-vdW-DF2, 0.50 (55%) in r²SCAN+rVV10, 0.35 (39%) in optB88-vdW and 0.16 (18%) in RPBE. On average rev-vdW-DF2 put the 7 from the gas 0.56 eV (77%) too low, the 5 splittings on the surface 0.29 eV (31%) too low and the 3 recombinations 0.28 eV (22%) too high. In rev-vdW-DF2, 29 differences between them of over 0.2 eV (0.87 on average) were 58% off, and 86% had the right sign. So rev-vdW-DF2 missed our pass mark (0.2 eV and 25%, with differences under 50% off and 85% right in sign). RPBE met it. Trends between faces are barely tested. No measured case had a halogen, a precursor or a large ligand, or was on Mo or a silicide.", "A random 162 steps were searched again on PET-MAD alone, about three times as hard and from another seed. In rev-vdW-DF2 its top was over 0.1 eV lower (about 14% of a typical barrier) in 24, and that much higher in 11. Only 10 of the lower ones were converged saddles that lead to the products, and those were at most 0.5 eV lower.", "As a test of the program alone, VASP made r²SCAN+rVV10 single points on the same structures for 1099 steps of smaller fragments without spin. Its barriers differed from our DFT code's by a mean 0.004 eV (0.6% of their mean size), and by at most 0.03."], "outcome": "The top is a saddle that was converged on DFT's forces, with a negative curvature along its mode. DFT relaxations from its two sides gave the structures before and after it. Those could stop at 0.05 eV/Å, so either may be a shelf and no true minimum. It's the highest point of a path of several stages, not all of which DFT followed.", "top_above_the_reactants_eV": {"rev-vdW-DF2": 0.44, "r²SCAN+rVV10": 0.45, "optB88-vdW": 0.49, "RPBE": 0.93, "range": "0.49 eV, 85% of their mean size (0.05 eV without RPBE)"}, "top_above_the_free_molecule_eV": {"rev-vdW-DF2": 0.23, "r²SCAN+rVV10": 0.21, "optB88-vdW": 0.21, "RPBE": 1.0, "range": "0.79 eV, 192% of their mean size (0.02 eV without RPBE)", "signs": "agree"}, "reaction_energy_eV": {"rev-vdW-DF2": -0.74, "r²SCAN+rVV10": -0.83, "optB88-vdW": -0.66, "RPBE": -0.35, "range": "0.48 eV, 74% of their mean size (0.17 eV without RPBE)", "signs": "agree"}, "rates": {"about": "By transition-state theory, at kT/h over the highest in free energy of the top and the two sides, with no tunnelling, diffusion or count of equivalent paths. Where two fragments meet, a constant is per site, and is to be multiplied by both coverages. The adsorbate's atoms vibrate harmonically on a rigid slab, with imaginary modes and those under 50 cm⁻¹ raised to that, which understates the entropy of what is loosely bound.", "°C": [200, 300, 400], "forward": {"rev-vdW-DF2_zero_point_change_to_the_top_eV": -0.06, "rev-vdW-DF2_prefactor_over_the_top_at_300_°C_per_s": "8.5e+10", "log10_rate_constant_per_s": {"rev-vdW-DF2": [6.9, 7.6, 8.1], "r²SCAN+rVV10": [6.8, 7.5, 8.0], "optB88-vdW": [6.4, 7.2, 7.8], "RPBE": [1.7, 3.3, 4.4], "range": [5.2, 4.3, 3.7], "range_without_RPBE": [0.5, 0.4, 0.3]}}, "backward": {"rev-vdW-DF2_zero_point_change_to_the_top_eV": -0.03, "rev-vdW-DF2_prefactor_over_the_top_at_300_°C_per_s": "3.0e+12", "log10_rate_constant_per_s": {"rev-vdW-DF2": [0.2, 2.4, 3.9], "r²SCAN+rVV10": [-0.9, 1.4, 3.1], "optB88-vdW": [0.6, 2.7, 4.2], "RPBE": [-0.8, 1.5, 3.2], "range": [1.5, 1.3, 1.1], "range_without_RPBE": [1.5, 1.3, 1.1]}}, "from_the_gas": {"about": "Of an ideal gas that is trapped at every collision, and then either leaves or takes this step, on 15 sites a nm².", "collisions_per_site_and_s_at_10_Pa": [8700.0, 7900.0, 7300.0], "log10_chance_per_collision": {"rev-vdW-DF2": [-6.5, -6.0, -5.6], "r²SCAN+rVV10": [-6.2, -5.7, -5.4], "optB88-vdW": [-6.2, -5.8, -5.4], "RPBE": [-14.7, -12.7, -11.3], "range": [8.5, 7.0, 5.9], "range_without_RPBE": [0.3, 0.3, 0.2]}}}, "in_rev-vdW-DF2": {"apart": {"SiHF3*": "no bond to the slab", "F*": "F to 1 Si and 1 Zr", "SiHF2*": "Si to 1 Si and 1 Zr; H to 1 Zr"}, "along_the_path": {"before": {"eV_against_the_top_on_the_structures_mesh": -0.25, "parting_Si2–F5_Å": 1.64, "bonded": "Si to 1 Si and 1 Zr; H to 1 Zr"}, "top": {"eV_against_the_top_on_the_structures_mesh": 0.0, "parting_Si2–F5_Å": 2.08, "bonded": "Si to 1 Si and 1 Zr; H to 1 Zr; F to 1 Zr"}, "after": {"eV_against_the_top_on_the_structures_mesh": -0.35, "parting_Si2–F5_Å": 3.27, "bonded": "Si to 1 Si and 1 Zr; H to 1 Zr; F to 1 Zr"}}, "at_the_top": {"bonds_to_the_slab_Å": {"Si2–Si(s)": [2.31], "Si2–Zr(s)": [3.1], "H3–Zr(s)": [2.14], "F5–Zr(s)": [2.26]}, "own_bonds_Å": {"F1–Si2": 1.6, "Si2–H3": 1.63, "Si2–F4": 1.61, "Si2–F5": 2.08}, "bader_charge_e": -0.86, "bader_charges_e": {"F1": -0.84, "Si2": 2.29, "H3": -0.65, "F4": -0.86, "F5": -0.8}, "work_function_eV": {"clean": 4.95, "with_it": 5.45}, "d_band_centre_of_the_bonded_atoms_when_clean_eV": 1.3, "largest_move_of_a_slab_atom_Å": 0.36, "wavenumbers_cm-1": "157i 66 87 117 134 184 213 256 325 393 753 812 892 1113 1472", "structure_Å": "F1 0.00 0.00 2.57; Si2 0.05 0.96 1.29; H3 -1.52 1.34 1.09; F4 0.41 2.43 1.83; F5 2.10 0.82 0.93; Zr(s) -1.97 1.52 -0.99; Si(s) 0.29 -0.12 -0.73; Zr(s) 2.98 0.43 -1.11"}}, "notes": ["SiHF3* is taken as it lands from the gas, with no full bond from its Si to the slab. A form with one may be much lower, and may be the one in which it lands on another face."], "run_times": ["a search for a fragment's poses with the learned potential PET-MAD (59 atoms): 413 s on 16 vCPUs (Intel Xeon).", "a search for a step's saddles with the learned potential PET-MAD (59 atoms): 921 s on 16 vCPUs (Intel Xeon).", "rev-vdW-DF2 search for a saddle and its ends in our DFT code, with the learned potential PET-MAD choosing the steps, 2 runs (59 atoms): 190 to 623 s each on 16 vCPUs (AMD EPYC).", "rev-vdW-DF2 relaxation of a slab in our DFT code (54 atoms): 18 s on 16 vCPUs (AMD EPYC).", "rev-vdW-DF2 single point on a slab in our DFT code, with a search for lower electronic states, 3 runs (54 to 59 atoms): 11 to 105 s each on 16 vCPUs (AMD EPYC).", "r²SCAN+rVV10 single point on a slab in our DFT code, with a search for lower electronic states, 2 runs (54 to 59 atoms): 105 to 106 s each on 16 vCPUs (Intel Xeon).", "optB88-vdW single point on a slab in our DFT code, with a search for lower electronic states, 2 runs (54 to 59 atoms): 23 to 50 s each on 16 vCPUs (AMD EPYC, Intel Xeon).", "RPBE single point on a slab in our DFT code, with a search for lower electronic states, 2 runs (54 to 59 atoms): 15 to 16 s each on 16 vCPUs (AMD EPYC).", "searches for saddles and their ends with a learned potential, and not DFT (59 atoms): 27 s on one shared H100.", "rev-vdW-DF2 force constants of an adsorbate by finite differences in our DFT code (59 atoms): 286 s on 16 vCPUs (Intel Xeon)."]}